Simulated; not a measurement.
{"formula": "Y2Ru3", "space_group": "Cmce", "property": "orbital make-up of the electronic states", "method": {"name": "r²SCAN, with Löwdin's projections of the states", "program": "our DFT code", "known_error": "In our tests on 61 crystals, our DFT code and VASP agreed within 0.05 eV on a centre and 1 point on a share nine times in ten, but another choice of orbitals often changes a share by 10 to 60% of itself, and typically moves a centre by 0.1 eV, or by 0.3 for an early metal's d and 0.7 for a metal's p."}, "notes": ["Our DFT code projects the states on free atoms' orbitals, made orthogonal by Löwdin's method, and our own script averages over energy, so counts and shares are approximate.", "A shell's centre is the mean energy of the middle 80% of its filled states, over all its element's atoms, and its marks are the means around their 10% and 90% points. Its count includes its share of the bonds, so a formally empty shell has one too.", "Energies are from the Fermi level, and states are counted down to −12 eV, or −17 for Y 4d. A shell may have gaps between its marks, so its centre is a mean and needn't be a level. Weight in a distant band can pull a mark far out, and the centre too.", "Densities of states are of both spins, and are converged to about 5%, except beside narrow peaks and in dips. Those at the Fermi level are averaged over about 0.1 eV, so beside a steep edge they take in its tail.", "The rest of the states lies in shells that aren't named, such as most elements' outer s, or in no orbital, as between the atoms. Most metals' empty p shells aren't projected on, so their neighbours' counts and shares take in part of that weight.", "The d shell of Y is wide enough to take in part of the neighbours' states, so its weight in the filled states and at the Fermi level can be too high."], "values": {"filled_shells": {"Y 4d": {"electrons_per_atom": 1.9, "centre_eV": -2.2, "lower_mark_eV": -4.0, "upper_mark_eV": -0.7}, "Ru 4d": {"electrons_per_atom": 7.3, "centre_eV": -2.58, "lower_mark_eV": -4.5, "upper_mark_eV": -0.7}}, "states_at_the_fermi_level_per_eV_per_atom": 0.59, "mean_states_per_eV_per_atom_in_ranges_from_the_fermi_level": {"−1.5 to 0 eV": 1.0, "−0.3 to 0 eV": 0.57, "0 to 0.3 eV": 0.74, "0 to 1.5 eV": 0.89}, "shares_at_the_fermi_level_percent": {"Ru 4d": 71, "Y 4d": 17, "the rest": 12}, "states_at_the_fermi_level_per_eV_per_atom_of_its_element": {"Y 4d": 0.25, "Ru 4d": 0.7}}, "structure": {"cell": {"a": 5.868, "b": 9.54, "c": 7.139}, "sites": [["Y", "8f", 0, 0.1673, 0.4016], ["Ru", "4a", 0, 0, 0], ["Ru", "8e", 0.25, 0.4209, 0.25]], "relaxed_in": "r²SCAN", "starting_structure": "a calculated one from the Alexandria database"}, "ground_state": {"method": "r²SCAN", "program": "our DFT code", "energy_above_hull_meV_per_atom": 61, "magnetic_order": "none"}, "notes_on_the_results": {"notes": ["Within 1.5 eV of the Fermi level the density of states, per eV and atom and averaged over about 0.1 eV, is highest (1.46) at −1.40 eV. Within 1.5 eV of the Fermi level it is lowest (0.52) at −0.05 eV."]}, "run_times": {"this_property": ["Our DFT code, r²SCAN single point with density of states (10 atoms, 245 k-points, 1,521-point k-mesh for the density of states): 30 s on 16 vCPUs (AMD EPYC)."]}}